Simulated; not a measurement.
{"formula": "SrAg2Te2", "space_group": "C2/c", "property": "relaxed structure and formation energy", "method": {"name": "r²SCAN+rVV10", "program": "dft"}, "notes": ["A learned potential took the relaxation's first steps, and DFT finished it. No distortion of lower symmetry was looked for, except any that an order of spins or orbitals brings, so the crystal may be unstable against one.", "The values with spin–orbit coupling rest on a further run, with no atom moved. All the others leave it out.", "The hull is built from a list of measured and predicted phases of these elements, in the same method. Most of those were relaxed by a learned potential and then loosely by DFT, which in a few left the potential's cell as it was.", "In our tests the cohesive energies of 22 transition metals missed by 0.4 eV per atom on average, and a compound carries its elements' errors in proportion.", "A label such as Te1 counts that element's sites, in the structure's order.", "The formation energy is relative to fcc Ag, fcc Sr (ferromagnetic in r²SCAN+rVV10, unlike the real metal; the moments lower that metal by about 8 meV per Sr atom) and trigonal Te.", "r²SCAN+rVV10 puts Cu's and Ag's filled d levels too high, so such a compound's gap is typically 0.6 to 1.1 eV too narrow, and can close."], "structure": {"cell": {"a": 4.96, "b": 18.001, "c": 6.793, "beta": 91.13}, "sites": [["Ag", "8f", 0.2527, 0.0596, 0.1347], ["Sr", "4e", 0, 0.3113, 0.25], ["Te", "4e", 0, 0.6893, 0.25], ["Te", "4e", 0, 0.9301, 0.25]], "relaxed_in": "r²SCAN+rVV10", "before_relaxation": {"source": "a calculated one from the Alexandria database", "space_group": "C2/c", "cell": {"a": 5.135, "b": 17.925, "c": 6.962, "beta": 93.76}, "sites": [["Ag", "8f", 0.2375, 0.0683, 0.1382], ["Sr", "4e", 0, 0.3169, 0.25], ["Te", "4e", 0, 0.6965, 0.25], ["Te", "4e", 0, 0.9357, 0.25]]}}, "values": {"formation_energy_eV_per_atom": -0.773, "energy_above_hull_meV_per_atom": 92, "cohesive_energy_eV_per_atom": 3.43, "band_gap_eV": 1.33, "gap_is_direct": false, "least_direct_gap_eV": 1.39, "density_g_per_cm3": 6.12, "volume_Å3_per_atom": 30.32, "magnetic_order": "none", "formation_energy_with_spin_orbit_eV_per_atom": -0.765, "band_gap_with_spin_orbit_eV": 1.26, "least_direct_gap_with_spin_orbit_eV": 1.32, "dimensions_of_bonding": 3, "is_polar": false, "nearest_neighbours_Å": {"Ag–Te": 2.75, "Sr–Te": 3.27}, "neighbours": {"Ag": "3 Te (1 at 2.75, 1 at 2.77 and 1 at 2.88 Å) and 2 Ag at 2.88 and 2.98 Å [AgTe₃, with angles of 97, 113 and 147°]", "Sr": "6 Te (2 at 3.27, 2 at 3.31 and 2 at 3.40 Å) [SrTe₆ octahedron, angles 82 to 98°]", "Te1": "2 Ag at 2.75 Å (63° apart) and 4 Sr (2 at 3.31 and 2 at 3.40 Å)", "Te2": "4 Ag (2 at 2.77 and 2 at 2.88 Å) and 2 Sr at 3.27 Å"}, "shortest_distances_of_other_pairs_Å": {"Ag–Sr": 3.72}, "lowest_mixture_of_other_formulas": [{"formula": "Ag2Te", "space_group": "P2_1/c", "share_of_atoms": 0.6, "formation_energy_eV_per_atom": -0.081, "structure_is_from": "the Materials Project"}, {"formula": "SrTe", "space_group": "Fm-3m", "share_of_atoms": 0.4, "formation_energy_eV_per_atom": -2.04, "structure_is_from": "the Materials Project"}], "energy_above_that_mixture_meV_per_atom": 92}, "notes_on_the_results": {"notes": ["Through its 3 Te, Ag shares edges with 1 Ag and 1 Sr, and corners with 5 Ag (Ag–Te–Ag 63 to 173°) and 6 Sr. Through its 6 Te, Sr shares edges with 2 Ag and 6 Sr, and corners with 12 Ag and 2 Sr (Sr–Te–Sr 180°).", "Another structure of this formula, one from OQMD in space group P-3m1, lies 71 meV per atom below the crystal. That structure has a formation energy of −0.844 eV per atom and 29.0 Å³ per atom, and is listed with 5 atoms in its primitive cell. On its own mesh of k-points, that structure's gap is 1.4 eV in r²SCAN+rVV10.", "No moments survive from a start with parallel spins.", "The band gap is indirect, from Γ to a point near k = (0.44, 0, 0). The least direct gap lies at Γ. Here k is in the reciprocal axes of the conventional cell."], "on_the_method": {"known_error": "On compounds with a large volume per atom in our tests, it missed measured formation enthalpies by 0.06 eV per atom and volumes by 1.7% on average. Its competing phases and elements may have used any of our builds. Put on one zero, their energies agreed within 0.13 meV per atom in nine of ten, but about one magnetic run in fifty ended in another state."}}, "run_times": {"relaxation_and_ground_state": ["The learned potential PET-MAD, first guess at the structure, which DFT may not use (10 atoms): 13 s on 4 vCPUs (AMD EPYC).", "r²SCAN+rVV10 single point, 3 runs (10 atoms): from 4 s (24 k-points) to 11 s (120 k-points) on 4 vCPUs (AMD EPYC), summing to 22 s.", "r²SCAN+rVV10 relaxation (10 atoms, 36 k-points, 6 steps): 6 s on 16 vCPUs (Intel Xeon).", "r²SCAN+rVV10 single point with band energies (10 atoms, 36 k-points, bands at 85 k-points): 13 s on 16 vCPUs (Intel Xeon).", "r²SCAN+rVV10 single point with band energies (10 atoms, 36 k-points, bands at 15 k-points): 6 s on 4 vCPUs (AMD EPYC).", "r²SCAN+rVV10+SOC single point with band energies (10 atoms, 24 k-points, bands at 11 k-points): 21 s on 16 vCPUs (Intel Xeon).", "Together these used 13 vCPU-minutes."]}}